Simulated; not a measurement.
{"formula": "Zr2ZnAl3", "space_group": "P6_3/mmc", "property": "relaxed structure and formation energy", "method": {"name": "r²SCAN", "program": "dft", "known_error": "On alloys and other crystals with few anions or none in our tests, it missed measured formation enthalpies by 0.05 eV per atom and volumes by 1.5% on average. Its competing phases and elements may have used any of our builds. Put on one zero, their energies agreed within 0.13 meV per atom in nine of ten, but about one magnetic run in fifty ended in another state."}, "notes": ["A learned potential took the relaxation's first steps, and DFT finished it. No distortion of lower symmetry was looked for, except any that an order of spins or orbitals brings, so the crystal may be unstable against one.", "The hull is built from a list of measured and predicted phases of these elements, in the same method. Most of those were relaxed by a learned potential and then loosely by DFT, which in a few left the potential's cell as it was.", "In our tests the cohesive energies of 22 transition metals missed by 0.4 eV per atom on average, and a compound carries its elements' errors in proportion.", "The states at the Fermi level are averaged over about 0.1 eV.", "The formation energy is relative to ω-Zr (lower in r²SCAN than its usual form), hcp Zn and fcc Al."], "caution": "Some of these results are doubtful; see the notes after them.", "values": {"formation_energy_eV_per_atom": -0.565, "energy_above_hull_meV_per_atom": 16, "cohesive_energy_eV_per_atom": 4.5, "band_gap_eV": 0.0, "states_at_fermi_level_per_eV_per_atom": 0.5, "unenhanced_sommerfeld_coefficient_mJ_per_K2_per_mol_of_atoms": 1.18, "density_g_per_cm3": 5.26, "volume_Å3_per_atom": 17.3, "magnetic_order": "ferromagnetic", "kind_of_order_is_decided_in_this_method": false, "dimensions_of_bonding": 3, "is_polar": false, "nearest_neighbours_Å": {"Al–Al": 2.59, "Zn–Al": 2.65, "Zr–Al": 3.07}, "neighbours": {"Zr": "9 Al (6 at 3.07 and 3 at 3.10 Å), 4 Zr (1 at 3.11 and 3 at 3.27 Å) and 3 Zn at 3.11 Å", "Zn": "6 Al at 2.65 Å and 6 Zr at 3.11 Å [icosahedron]", "Al": "4 Al (2 at 2.59 and 2 at 2.71 Å), 2 Zn at 2.65 Å and 6 Zr (4 at 3.07 and 2 at 3.10 Å) [icosahedron]"}, "lowest_mixture_of_other_formulas": [{"formula": "ZrAl2", "space_group": "P6_3/mmc", "share_of_atoms": 0.5, "formation_energy_eV_per_atom": -0.607, "structure_is_from": "the Materials Project"}, {"formula": "ZrZnAl", "space_group": "Imma", "share_of_atoms": 0.5, "formation_energy_eV_per_atom": -0.517, "structure_is_by_analogy": true}], "energy_above_that_mixture_meV_per_atom": -4}, "structure": {"cell": {"a": 5.297, "c": 8.545}, "sites": [["Zr", "4f", "1/3", "2/3", 0.0682], ["Zn", "2a", 0, 0, 0], ["Al", "6h", 0.8296, 0.6592, 0.25]], "relaxed_in": "r²SCAN", "before_relaxation": {"source": "a calculated one from the Alexandria database", "space_group": "P6_3/mmc", "cell": {"a": 5.317, "c": 8.588}, "sites": [["Zr", "4f", "1/3", "2/3", 0.069], ["Zn", "2a", 0, 0, 0], ["Al", "6h", 0.8294, 0.6588, 0.25]]}}, "notes_on_the_results": {"notes": ["The crystal lies 16 meV per atom above another structure of this formula, one from the Materials Project in space group R-3m. That structure has a formation energy of −0.582 eV per atom and 17.3 Å³ per atom, and is listed with 6 atoms in its primitive cell. On its own mesh of k-points, that structure's gap is zero in r²SCAN.", "The magnetic order is undecided, since the lowest states are too close to rank with confidence. DFT often gives a metal weak moments that the real one lacks, so this one's may not be real."]}, "run_times": {"relaxation_and_ground_state": ["The learned potential PET-MAD, first guess at the structure, which DFT may not use (12 atoms): 17 s on 4 vCPUs (AMD EPYC).", "r²SCAN single point, 9 runs (12 atoms): from 10 s (196 k-points, light settings) to 49 s (196 k-points, spin-polarised, light settings) on 4 vCPUs (AMD EPYC), summing to 3.9 min.", "r²SCAN single point, 5 runs (spin-polarised): from 12 s to 17 s (both of those: 24 atoms, 96 k-points, light settings) on 16 vCPUs (AMD EPYC), summing to 69 s.", "r²SCAN relaxation, 2 runs (12 atoms): 11 s (245 k-points, spin-polarised, 4 steps) and 11 s (600 k-points, 5 steps) on 16 vCPUs (AMD EPYC).", "r²SCAN single point with band energies (12 atoms, 600 k-points, bands at 112 k-points, spin-polarised): 15 s on 16 vCPUs (AMD EPYC).", "Together these used 45 vCPU-minutes."]}}